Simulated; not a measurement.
{"formula": "NiPt3Te8", "space_group": "C2/m", "property": "Bader charges", "method": {"name": "r²SCAN+rVV10, with Bader's analysis of the density", "program": "our DFT code", "known_error": "In our tests on over 100 crystals, our DFT code's and VASP's mean charges of an element differed by 0.01 e in the median, and by about 0.3 e at most, in perchlorates, where our DFT code's match a calculation with all the electrons."}, "notes": ["Sites are numbered by element in the order of the structure's list, and are given only where an element's atoms differ by 0.05 e or more.", "A Bader charge is not an oxidation state: in a salt it's usually smaller, and in an alloy it also counts how the atoms share the space.", "Our own script averages the atoms' charges, and gives any maximum of the density on a bond between two like atoms of a non-metal or metalloid to those atoms.", "Electrons between the atoms, as in an electride, count as an atom's unless the density has a maximum there.", "The values leave out spin–orbit coupling."], "caution": "The crystal's structure or ground state is in some doubt; see the notes after the results.", "structure": {"cell": {"a": 10.568, "b": 7.995, "c": 8.696, "beta": 127.2}, "sites": [["Ni", "2a", 0, 0, 0], ["Pt", "2b", 0, 0.5, 0], ["Pt", "4f", 0.25, 0.25, 0.5], ["Te", "4i", 0.0331, 0, 0.3267], ["Te", "4i", 0.4615, 0, 0.6655], ["Te", "8j", 0.2075, 0.2434, 0.1621]], "relaxed_in": "r²SCAN+rVV10", "starting_structure": "a calculated one from the Alexandria database"}, "values": {"mean_charges_e": {"Ni": 0.14, "Pt": -0.45, "Te": 0.15}, "charges_of_unlike_sites_e": {"Te1": 0.13, "Te2": 0.24, "Te3": 0.12}, "mean_basin_volumes_Å3": {"Ni": 13.0, "Pt": 20.9, "Te": 27.1}}, "ground_state": {"method": "r²SCAN+rVV10", "program": "our DFT code", "energy_above_hull_meV_per_atom": 5, "magnetic_order": "ferromagnetic"}, "notes_on_the_results": {"notes": ["The remaining notes are on the crystal's structure and ground state.", "DFT often gives a metal weak moments that the real one lacks, so this one's may not be real."]}, "run_times": {"this_property": ["Our DFT code, r²SCAN+rVV10 single point with Bader charges, 2 runs (12 atoms, 320 k-points, spin-polarised): 1.7 to 3.6 min each on 16 vCPUs (Intel Xeon)."]}}